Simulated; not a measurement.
{"formula": "Pt2RhIn", "space_group": "I4/mmm", "property": "band gap", "method": {"name": "HSE06, without phonons or spin–orbit coupling", "program": "dft", "known_error": "In our tests HSE06 closed several narrow gaps, of up to 0.3 eV, and an optical one of 0.75 eV. A zero can also be false where the real crystal has a lower symmetry."}, "notes": ["The remaining notes are on the crystal's structure and ground state.", "The magnetic orders were compared without spin–orbit coupling, which is strong on Rh, and can change which is lowest.", "r²SCAN can give a metal moments that are too large, or that the real one lacks, and can choose the wrong order."], "structure": {"cell": {"a": 4.017, "c": 7.916}, "sites": [["Pt", "4d", 0, 0.5, 0.25], ["Rh", "2a", 0, 0, 0], ["In", "2b", 0, 0, 0.5]], "relaxed_in": "r²SCAN", "starting_structure": "a calculated one from the Alexandria database"}, "values": {"band_gap_eV": 0.0}, "ground_state": {"method": "r²SCAN", "program": "dft", "energy_above_hull_meV_per_atom": 71, "band_gap_eV": 0.0, "band_gap_with_spin_orbit_eV": 0.0, "magnetic_order": "ferromagnetic"}, "notes_on_the_results": {"notes": ["Neither spin has a gap at the Fermi level in HSE06."]}, "run_times": {"this_property": ["HSE06 single point with band energies (4 atoms, 245 k-points, bands at 12 k-points, spin-polarised): 19 s on 16 vCPUs (Intel Xeon).", "HSE06 single point (4 atoms, 245 k-points, spin-polarised): 20 s on 16 vCPUs (Intel Xeon).", "Together these used 10 vCPU-minutes."]}}